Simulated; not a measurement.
{"formula": "Ag2ScGaSe4", "space_group": "I-4", "property": "band gap under pressure", "method": {"name": "r²SCAN+rVV10, from cells of slightly less and more volume with the shape and atoms relaxed, at 0 K", "program": "dft", "known_error": "In our tests of r²SCAN on nine mostly stiff crystals without moments, the gap's dE/d ln V was on average 1.0 eV from the measured one and its dE/dP 7 meV per GPa, though a soft crystal's error per GPa can be many times that."}, "notes": ["The remaining notes are on the crystal's structure and ground state.", "r²SCAN+rVV10 puts Cu's and Ag's filled d levels too high, so such a compound's gap is typically 0.6 to 1.1 eV too narrow, and can close."], "structure": {"cell": {"a": 5.967, "c": 11.615}, "sites": [["Ag", "2a", 0, 0, 0], ["Ag", "2c", 0, 0.5, 0.25], ["Sc", "2b", 0, 0, 0.5], ["Ga", "2d", 0, 0.5, 0.75], ["Se", "8g", 0.2278, 0.263, 0.63]], "relaxed_in": "r²SCAN+rVV10", "starting_structure": "a calculated one from the Alexandria database"}, "values": {"gap_slope_with_pressure_meV_per_GPa": null, "gap_slope_with_log_volume_eV": null, "least_direct_gap_slope_with_log_volume_eV": -2.16, "hydrostatic_bulk_modulus_GPa": 57.8}, "ground_state": {"method": "r²SCAN+rVV10", "program": "dft", "energy_above_hull_meV_per_atom": 101, "band_gap_eV": 1.8, "magnetic_order": "none"}, "notes_on_the_results": {"notes": ["With 2% less and more volume (steps of 0.02 in ln V), and the shape and atoms relaxed, the pressure changes by +1.21 and −1.10 GPa, which is a bulk modulus of 57.8 GPa. Each 1% of volume changes a by 0.37% and c by 0.26%.", "The r²SCAN+rVV10 gap changes by +8 meV when squeezed and by −23 meV when stretched. Those make no single slope, as the bottom of the conduction bands moves to another k-point when stretched. The squeezed side alone gives a dE/d ln V of −0.40 eV and the stretched side −1.15, and neither counts as a result.", "The least direct gap changes by +44 meV when squeezed and by −42 meV when stretched, so its dE/d ln V is −2.16 eV and its dE/dP is 37.4 meV per GPa."]}, "run_times": {"this_property": ["r²SCAN+rVV10 relaxation in a fixed cell, 5 runs (8 atoms, 200 k-points): from 9 s (1 step) to 13 s (3 steps) on 16 vCPUs, summing to 52 s.", "r²SCAN+rVV10 single point with band energies, 3 runs (8 atoms, 4×4×4 k-mesh, bands at 45 k-points): 14 to 17 s each on 4 vCPUs (AMD EPYC), summing to 48 s.", "Together these used 17 vCPU-minutes."]}}